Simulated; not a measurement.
{"formula": "BaMn2Ge2", "space_group": "I4/mmm", "property": "altermagnetism and spin splitting", "method": {"name": "r²SCAN", "program": "dft", "known_error": "Its classing of a given order agreed with a second analysis for all 137 antiferromagnets in our tests, so it is as sure as the calculated order and structure."}, "notes": ["These values belong to the calculated collinear order, which may well not be the real one, and another order would have others.", "In the calculated order, spins are opposed in all of the Mn–Mn pairs at 3.16 Å and in none at 4.47 Å. The real crystal's pattern can be another.", "The remaining notes are on the crystal's structure and ground state.", "r²SCAN can give a metal moments that are too large, or that the real one lacks, and can choose the wrong order.", "r²SCAN's large moments on Mn made several metals' volumes over 5% too large in our tests."], "structure": {"cell": {"a": 4.472, "c": 10.969}, "sites": [["Ba", "2a", 0, 0, 0], ["Mn", "4d", 0, 0.5, 0.25], ["Ge", "4e", 0, 0, 0.3729]], "relaxed_in": "r²SCAN", "starting_structure": "a calculated one from the Materials Project"}, "values": {"is_altermagnet": false, "largest_spin_moment_within_a_sphere_μB": 3.92}, "measured": ["Measured: ordered moment 3.6 μB (for Mn, 2 K, neutron diffraction).", "Measured: ordered moment 3.6 μB (for Mn, roughly, at 2 K, by neutron diffraction)."], "ground_state": {"method": "r²SCAN", "program": "dft", "energy_above_hull_meV_per_atom": 0, "magnetic_order": "antiferromagnetic"}, "notes_on_the_results": {"notes": ["It isn't an altermagnet, since an inversion takes one spin's atoms to the other's, which makes the two spins' bands the same at every k-point. None of the orders that were searched is one."]}}